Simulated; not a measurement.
{"formula": "La4SI5", "space_group": "C2/m", "property": "relaxed structure and formation energy", "method": {"name": "r²SCAN+rVV10", "program": "our DFT code", "known_error": "On compounds with a large volume per atom in our tests, it missed measured formation enthalpies by 0.06 eV per atom and volumes by 1.7% on average. Its competing phases and elements may have used any of our builds. Put on one zero, their energies agreed within 0.13 meV per atom in nine of ten, but about one magnetic run in fifty ended in another state."}, "notes": ["A learned potential took the relaxation's first steps, and DFT finished it. No distortion of lower symmetry was looked for, except any that an order of spins or orbitals brings, so the crystal may be unstable against one.", "The values with spin–orbit coupling rest on a further run, with no atom moved. All the others leave it out. In our tests on six compounds, our DFT code and VASP differed by 0.01 eV per atom on average in the coupling's effect on the formation energy.", "The hull is built from a list of measured and predicted phases of these elements, in the same method. Most of those were relaxed by a learned potential and then loosely by DFT, which in a few left the potential's cell as it was.", "The states at the Fermi level are averaged over about 0.1 eV.", "A label such as La1 counts that element's sites, in the structure's order.", "Our list of phases has no other structure of this formula, so none was compared."], "structure": {"cell": {"a": 19.405, "b": 4.234, "c": 9.042, "beta": 104.09}, "sites": [["La", "4i", 0.1478, 0, 0.0721], ["La", "4i", 0.4992, 0, 0.2115], ["S", "2a", 0, 0, 0], ["I", "2c", 0, 0, 0.5], ["I", "4i", 0.3276, 0, 0.1896], ["I", "4i", 0.3314, 0, 0.6493]], "relaxed_in": "r²SCAN+rVV10", "before_relaxation": {"source": "a calculated one from the Alexandria database", "space_group": "C2/m", "cell": {"a": 19.623, "b": 4.275, "c": 9.151, "beta": 103.24}, "sites": [["La", "4i", 0.1457, 0, 0.0704], ["La", "4i", 0.4981, 0, 0.2084], ["S", "2a", 0, 0, 0], ["I", "2c", 0, 0, 0.5], ["I", "4i", 0.3269, 0, 0.1836], ["I", "4i", 0.3347, 0, 0.6576]]}}, "values": {"formation_energy_eV_per_atom": -1.772, "energy_above_hull_meV_per_atom": 0, "cohesive_energy_eV_per_atom": 4.5, "band_gap_eV": 0.0, "states_at_fermi_level_per_eV_per_atom": 0.29, "unenhanced_sommerfeld_coefficient_mJ_per_K2_per_mol_of_atoms": 0.69, "density_g_per_cm3": 5.63, "volume_Å3_per_atom": 36.03, "magnetic_order": "none", "formation_energy_with_spin_orbit_eV_per_atom": -1.76, "band_gap_with_spin_orbit_eV": 0.0, "states_at_fermi_level_with_spin_orbit_per_eV_per_atom": 0.29, "dimensions_of_bonding": 3, "is_polar": false, "nearest_neighbours_Å": {"La–S": 2.78, "La–I": 3.22}, "neighbours": {"La1": "1 S at 2.78 Å, 5 I (2 at 3.24, 2 at 3.30 and 1 at 3.39 Å) and 4 La (2 at 3.95 and 2 at 4.02 Å) [LaSI₅ octahedron, angles 80 to 99°]", "La2": "2 S at 2.86 Å (96° apart), 4 I (1 at 3.22, 1 at 3.29 and 2 at 3.36 Å) and 5 La (1 at 3.83, 2 at 3.95 and 2 at 4.02 Å) [LaS₂I₄ octahedron, angles 78 to 97°]", "S": "6 La (2 at 2.78 and 4 at 2.86 Å)", "I1": "4 La at 3.36 Å", "I2": "4 La (1 at 3.29, 2 at 3.30 and 1 at 3.39 Å)", "I3": "3 La (1 at 3.22 and 2 at 3.24 Å)"}, "lowest_mixture_of_other_formulas": [{"formula": "La3SI3", "space_group": "I4_132", "share_of_atoms": 0.7, "formation_energy_eV_per_atom": -1.815, "structure_is_from": "Alexandria"}, {"formula": "LaI2", "space_group": "P6_3/mmc", "share_of_atoms": 0.3, "formation_energy_eV_per_atom": -1.654, "structure_is_by_analogy": true}], "energy_above_that_mixture_meV_per_atom": -6}, "notes_on_the_results": {"notes": ["Through its 1 S and 5 I, La1 shares edges with 8 La, and corners with 2 La (La–S/I–La 166 to 180°). Through its 2 S and 4 I, La2 shares edges with 8 La, and corners with 5 La (La–S/I–La 166 to 180°).", "The formation energy is relative to double hcp La, orthorhombic S₈ and solid I₂.", "The LaI₂ in the mixture lies 9 meV per atom below a measured form, which is in space group I4/mmm (COD 1529708).", "The relaxed crystal is itself among the listed phases, one from Alexandria.", "No lower state came from starting with parallel spins."]}, "run_times": {"relaxation_and_ground_state": ["The learned potential PET-MAD, first guess at the structure, which DFT may not use (10 atoms): 12 s on 4 vCPUs (Intel Xeon).", "Our DFT code, r²SCAN+rVV10 single point, 4 runs (10 atoms): from 7 s (60 k-points, light settings) to 33 s (60 k-points, spin-polarised, light settings) on 4 vCPUs, summing to 85 s.", "Our DFT code, r²SCAN+rVV10 relaxation, 2 runs (10 atoms): 15 s (108 k-points, 8 steps) and 32 s (288 k-points, 4 steps) on 16 vCPUs (AMD EPYC).", "Our DFT code, r²SCAN+rVV10 single point with band energies (10 atoms, 135 k-points, bands at 204 k-points): 14 s on 16 vCPUs (AMD EPYC).", "Our DFT code, r²SCAN+rVV10 single point with density of states (10 atoms, 80 k-points, 640-point k-mesh for the density of states): 25 s on 16 vCPUs (AMD EPYC).", "Our DFT code, r²SCAN+rVV10+SOC single point with density of states (10 atoms, 80 k-points, 640-point k-mesh for the density of states): 89 s on 16 vCPUs (AMD EPYC).", "Together these used 53 vCPU-minutes."]}}